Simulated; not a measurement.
{"formula": "ZnVAs2O7", "space_group": "P2_1/c", "property": "Bader charges", "method": {"name": "r²SCAN+U (U = 1 eV on V), with Bader's analysis of the density", "program": "our DFT code", "known_error": "In our tests on over 100 crystals, our DFT code's and VASP's mean charges of an element differed by 0.01 e in the median, and by about 0.3 e at most, in perchlorates, where our DFT code's match a calculation with all the electrons."}, "notes": ["Sites are numbered by element in the order of the structure's list, and are given only where an element's atoms differ by 0.05 e or more.", "A Bader charge is not an oxidation state: in a salt it's usually smaller, and in an alloy it also counts how the atoms share the space.", "Our own script averages the atoms' charges, and gives any maximum of the density on a bond between two like atoms of a non-metal or metalloid to those atoms.", "The remaining notes are on the crystal's structure and ground state.", "r²SCAN+U can choose the wrong magnetic order, or give one to a crystal that really has none.", "A U can give moments to a compound with one d electron that really has none, as it does the metal SrVO₃, and VO₂, whose ions really pair."], "caution": "The crystal's structure or ground state is in some doubt; see the notes after the results.", "values": {"mean_charges_e": {"Zn": 1.42, "V": 2.18, "As": 2.36, "O": -1.19}, "charges_of_unlike_sites_e": {"As1": 2.88, "As2": 1.84, "O1": -1.23, "O2": -1.24, "O3": -1.23, "O4": -1.2, "O5": -0.97, "O6": -1.21, "O7": -1.24}, "mean_basin_volumes_Å3": {"Zn": 10.3, "V": 7.9, "As": 11.3, "O": 14.4}}, "structure": {"cell": {"a": 7.893, "b": 7.854, "c": 10.849, "beta": 122.56}, "sites": [["Zn", "4e", 0.2397, 0.0502, 0.1026], ["V", "4e", 0.3048, 0.0617, 0.7106], ["As", "4e", 0.0373, 0.7079, 0.7331], ["As", "4e", 0.449, 0.6945, 0.03], ["O", "4e", 0.0328, 0.5496, 0.6262], ["O", "4e", 0.1429, 0.6175, 0.2134], ["O", "4e", 0.1962, 0.2202, 0.8023], ["O", "4e", 0.1738, 0.6622, 0.9179], ["O", "4e", 0.2418, 0.2011, 0.5795], ["O", "4e", 0.4455, 0.6, 0.6066], ["O", "4e", 0.4838, 0.5776, 0.18]], "relaxed_in": "r²SCAN+U (U = 1 eV on V)", "starting_structure": "a calculated one from the Materials Project"}, "ground_state": {"method": "r²SCAN+U", "program": "our DFT code", "energy_above_hull_meV_per_atom": 60, "magnetic_order": "ferromagnetic", "kind_of_order_is_decided_in_this_method": false}, "notes_on_the_results": {"notes": ["The remaining notes are on the crystal's structure and ground state.", "The magnetic order is undecided, since the lowest states are too close to rank with confidence."]}, "run_times": {"this_property": ["Our DFT code, r²SCAN+U single point with Bader charges (44 atoms, 72 k-points, spin-polarised): 60 s on 16 vCPUs (AMD EPYC)."]}}